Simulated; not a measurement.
{"formula": "Nb4VMo3", "space_group": "Pmmm", "property": "magnetic ground state among collinear orders", "method": {"name": "r²SCAN", "program": "dft", "known_error": "On metals of V to Ni other than oxides and halides in our tests, it told rightly whether a magnet has a net moment or is an antiferromagnet in 82 of 96, made strong magnets' net moments 14% too large on average, and gave moments to 13 of 22 that have no magnetic order. Its competing phases and elements may have used any of our builds. Put on one zero, their energies agreed within 0.13 meV per atom in nine of ten, but about one magnetic run in fifty ended in another state."}, "notes": ["The moments are spins alone, and a site's is that within a sphere whose radius is about 0.4 of its atom's shortest bond.", "Plain r²SCAN's moments in the antiferromagnetic metals that we tested were about right where the measured ones are large, but 1 to 2 μB too high where those are about 2 μB or less. Plain r²SCAN also gives moments, small or large, to many metals that have no magnetic order."], "caution": "Some of these results are doubtful; see the notes after them.", "structure": {"cell": {"a": 3.216, "b": 4.532, "c": 9.086}, "sites": [["Nb", "1a", 0, 0, 0], ["Nb", "1c", 0, 0, 0.5], ["Nb", "2r", 0, 0.5, 0.2511], ["V", "1f", 0.5, 0.5, 0], ["Mo", "1h", 0.5, 0.5, 0.5], ["Mo", "2s", 0.5, 0, 0.2457]], "relaxed_in": "r²SCAN", "starting_structure": "a calculated one from the Alexandria database"}, "values": {"magnetic_order": "antiferromagnetic", "kind_of_order_is_decided_in_this_method": true, "net_moment_μB_per_formula_unit": 0.0, "site_moments_μB": {"V": [1.36, -1.36]}, "list_of_orders": [{"order": "the ground state's order (spins opposed in all of the V–V pairs at 3.20 Å and none at 4.53 Å)", "energy_meV_per_magnetic_atom": -53}, {"order": "spins opposed in none of the V–V pairs at 3.20 Å and all at 4.53 Å", "energy_meV_per_magnetic_atom": -47}, {"order": "parallel spins (1.1 μB on V)", "energy_meV_per_magnetic_atom": -43}, {"order": "spins opposed in all of the V–V pairs at 3.20 Å and all at 4.53 Å (1.0 μB on V)", "energy_meV_per_magnetic_atom": -16.9}, {"order": "no moments", "energy_meV_per_magnetic_atom": 0}]}, "ground_state": {"method": "r²SCAN", "program": "dft", "energy_above_hull_meV_per_atom": 25}, "notes_on_the_results": {"notes": ["By their coarse meshes of k-points, the list's energies can be several meV off.", "Spins are opposed in all of the V–V pairs at 3.22 Å and in none at 4.53 Å. The spins form alternating (100) layers, 3.2 Å apart.", "This is the lowest state found from 14 collinear starts. The list's distances and energies, per V, are from rougher runs with fewer k-points, on the structure relaxed from parallel spins. With the two compared states relaxed and with the full k-points, this state lies 19.6 meV per V below parallel spins.", "By our own fit to the orders' energies, the couplings compete. So a non-collinear order, which this search leaves out, may be lower."]}}